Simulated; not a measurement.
{"material": "amorphous SiO₂/largely crystalline HfO₂ with an oxide layer of 50% Sr and 50% Ti", "family": "dipole layers between amorphous silica and largely crystalline hafnia", "design": {"dopant": "Sr", "codopant": "Ti", "share": 50}, "added_cations_1e14_per_cm2": {"Sr": 3.63, "Ti": 3.63}, "method": "Learned potentials made this structure. NEP89 quenched the two films, and PET-MAD relaxed them, and then, with every mass set to 25 u, melted the middle of the stack at 5000 K, held it at 3200 K for 4.5 ps, cooled it to 1400 K in 9 ps and then to 100 K, and relaxed it. r²SCAN at 500 eV (PAW, Γ point, dipole correction) then relaxed it for up to 12 steps, towards 0.12 eV/Å. Atoms tagged 0 stayed where the potentials put them, and those tagged 2 moved as one body. The undoped stacks' and crystalline oxides' values were calculated beforehand in the DFT code, with the same PAW files. A threshold shift is the vacuum step of a blank, which is the same stack with a layer of HfO₂, less this stack's.", "check_against_measurements": "This method missed its check: for six elements, differences between mean shifts were 0.32 V off, where 0.25 was allowed and predicting no change gives 0.44. That supports a large change's direction, and not its size. The other quantities are unchecked. Measured with Sr alone, in other stacks: the most negative of five caps of unknown dose (Kirsch et al., Applied Physics Letters, 2008), whose shifts were 0.25 to 0.6 V in size (Sivasubramani et al., VLSI Symposium 2007). Measured with Ti alone, in other stacks: about +0.25 V for 1 nm of its oxide (Maeng et al., Applied Physics Letters 96, 082905, 2010).", "limits": "There is no silicon channel, gate metal or fixed charge, and the layer was put at the interface by hand. The potentials have no explicit long-range electrostatics. PET-MAD's energies favour large dipoles more than r²SCAN's do, so it probably exaggerates differences between layers. The slab's free faces can set its gap. The melt's height is fixed by an assumed volume for each oxide, which the added thickness mostly repeats.", "note": "This is one small glass. Its step scatters from glass to glass by 0.6 to 1.2 V, depending on the layer, so only the mean of many is a prediction. A state's shares are as the DFT code divides it among the atoms, and another division would give other shares.", "zero_of_the_shifts": "The blank only adds HfO₂ to HfO₂, which should shift nothing, yet its vacuum step lies 0.26 ± 0.05 V from that of the stack with no layer, for an unknown cause. So the zero of these shifts is unsure by about that much, and those from the blank were mostly more negative than the measured ones.", "threshold_shift_of_all_cells_V": {"mean": -0.597, "standard_error": 0.075, "cells": 128, "mean_from_the_stack_with_no_layer": -0.332}, "r2SCAN": {"vacuum_step_hafnia_less_silica_eV": -1.558, "slab_gap_eV": 3.439, "highest_filled_state_shares": {"O": 0.95, "Si": 0.02, "Hf": 0.0, "Sr": 0.01, "Ti": 0.01}, "lowest_empty_state_shares": {"O": 0.22, "Si": 0.02, "Hf": 0.02, "Sr": 0.01, "Ti": 0.74}, "threshold_shift_V": -0.827, "largest_force_left_eV_per_angstrom": 0.055, "dopants": {"Sr": {"effective_coordination_number": 5.56, "oxygen_bond_angstrom": 2.543, "share_of_its_oxygens_on_Si": 0.67, "share_of_its_oxygens_on_Hf": 0.42}, "Ti": {"effective_coordination_number": 4.49, "oxygen_bond_angstrom": 1.879, "share_of_its_oxygens_on_Si": 0.63, "share_of_its_oxygens_on_Hf": 0.47}}, "Si_O_Si_bridges": 37, "oxygens_on_one_Si": 22, "O_O_bonds": 0}, "structure_from_the_learned_potentials": {"cell_angstrom": [10.5, 10.5, 29.0], "elements": "O Si Si Si O O O Si O O O Si Si O Si O Si Si Si O Si O O Si O O O Si Si O O O O O Si O O Si O O Si O O O O Si O O Si O O O O Si O Si O O O Si Si O O Si O O O O O O O O Hf O O Hf O O O O Hf O O Hf Hf O Hf O O O Hf O Hf O O O O O Hf O Hf O O O Hf O O Hf O O Hf Hf O O Hf O O O O Hf Hf O O O O Hf O Hf O O Hf O O O Hf O O O Hf O Hf O O Hf Sr O Sr Sr O O O O Ti Ti O Ti O O Ti O O O Sr O", "tags": "11100011111001000110111001011001110001011000001100101011000001110010000121212211121221122211111221212111221211112122221122111122221211222222112111111111111111111111", "positions_angstrom": [[10.277, 10.238, 15.383], [2.796, 5.195, 13.927], [6.425, 7.351, 9.173], [1.159, 3.825, 5.984], [6.919, 7.622, 6.0], [6.469, 1.469, 6.222], [10.234, 4.24, 9.945], [9.213, 3.58, 11.008], [5.076, 10.053, 16.295], [5.273, 2.086, 12.289], [2.46, 10.384, 15.358], [8.874, 3.632, 6.31], [10.361, 4.846, 8.485], [3.121, 10.031, 12.928], [3.841, 4.795, 5.788], [1.033, 4.197, 7.571], [7.846, 0.888, 6.899], [8.137, 1.036, 10.024], [4.186, 9.309, 10.054], [4.77, 3.497, 5.389], [7.869, 6.25, 11.742], [6.48, 7.237, 18.272], [3.037, 8.469, 10.834], [8.081, 8.376, 6.884], [1.217, 0.791, 8.221], [8.225, 4.656, 11.704], [1.856, 8.238, 7.402], [3.851, 6.825, 16.035], [0.495, 10.477, 9.451], [8.982, 2.022, 6.603], [10.392, 9.069, 8.854], [2.021, 6.233, 12.98], [5.446, 8.33, 9.958], [6.721, 6.357, 12.879], [2.26, 1.358, 7.118], [3.602, 4.779, 7.387], [3.718, 9.927, 8.612], [5.741, 0.591, 12.023], [2.317, 4.683, 5.196], [8.092, 2.652, 10.266], [1.035, 0.586, 14.868], [7.567, 8.204, 8.443], [1.594, 2.268, 5.97], [10.159, 4.002, 5.358], [4.715, 6.122, 5.467], [6.066, 3.047, 6.272], [0.864, 8.639, 12.581], [4.658, 0.104, 10.881], [0.318, 7.854, 7.878], [0.245, 6.421, 8.651], [1.551, 10.46, 10.716], [8.157, 9.908, 6.343], [10.252, 4.91, 13.783], [4.162, 3.597, 8.33], [5.747, 10.275, 13.463], [2.096, 9.342, 11.875], [7.372, 3.883, 5.748], [3.384, 2.216, 7.931], [7.768, 0.681, 8.484], [3.17, 9.232, 7.235], [5.41, 7.195, 6.476], [4.003, 3.801, 9.896], [7.079, 6.378, 10.291], [9.178, 6.407, 16.183], [5.585, 6.609, 7.992], [2.811, 0.039, 6.342], [9.704, 0.668, 10.129], [9.612, 7.793, 6.757], [8.996, 4.578, 7.632], [4.389, 8.449, 6.544], [5.712, 3.369, 7.844], [3.738, 7.621, 17.446], [4.198, 0.097, 23.375], [1.312, 6.716, 18.147], [5.671, 0.098, 21.99], [2.889, 10.448, 19.713], [2.906, 8.855, 23.748], [8.191, 7.097, 21.796], [5.169, 5.82, 16.244], [6.848, 8.904, 20.148], [5.544, 1.597, 17.478], [8.194, 3.598, 21.797], [9.925, 3.13, 18.877], [4.199, 3.598, 23.378], [6.783, 5.351, 22.282], [9.83, 4.947, 16.632], [5.772, 5.308, 18.323], [5.666, 7.099, 21.988], [0.1, 1.848, 23.798], [0.099, 8.849, 23.801], [3.214, 3.663, 19.713], [8.971, 7.288, 17.508], [2.727, 7.115, 19.509], [4.961, 3.277, 18.655], [9.221, 2.549, 14.722], [2.945, 0.099, 21.79], [5.346, 8.847, 23.804], [4.671, 0.42, 18.886], [9.451, 3.598, 23.379], [4.408, 5.173, 13.611], [1.532, 5.352, 22.276], [7.351, 1.889, 20.042], [2.683, 5.835, 15.481], [9.419, 5.577, 19.612], [1.536, 1.85, 22.275], [0.415, 7.101, 21.986], [7.02, 10.375, 17.949], [6.786, 1.848, 22.284], [7.394, 4.158, 17.824], [9.339, 9.022, 19.381], [5.397, 9.004, 18.169], [8.25, 7.26, 19.45], [5.671, 3.599, 21.991], [4.126, 5.579, 19.427], [1.535, 8.85, 22.274], [0.42, 0.1, 21.985], [0.097, 5.35, 23.801], [5.344, 5.349, 23.804], [1.741, 5.176, 20.147], [8.267, 3.714, 19.658], [9.448, 7.099, 23.378], [8.197, 0.092, 21.798], [6.898, 5.362, 20.092], [7.089, 2.037, 16.304], [1.001, 1.252, 13.414], [8.008, 10.442, 19.666], [2.943, 3.6, 21.794], [9.453, 0.096, 23.377], [8.157, 5.351, 23.752], [8.16, 1.85, 23.753], [0.178, 6.89, 13.313], [2.903, 5.354, 23.747], [2.074, 3.564, 18.022], [2.306, 1.882, 20.192], [6.784, 8.849, 22.281], [2.939, 7.108, 21.792], [0.418, 3.601, 21.986], [2.907, 1.851, 23.747], [4.196, 7.1, 23.376], [5.347, 1.848, 23.804], [0.44, 4.884, 18.434], [4.101, 8.663, 19.659], [8.157, 8.848, 23.754], [8.1, 3.707, 15.841], [2.773, 2.025, 11.795], [1.655, 8.837, 20.116], [8.002, 0.346, 14.854], [5.669, 4.192, 11.464], [9.167, 7.106, 11.991], [1.043, 2.056, 15.754], [4.168, 7.942, 14.869], [3.925, 2.05, 16.46], [4.128, 9.767, 14.63], [6.074, 5.561, 14.441], [7.785, 5.88, 15.514], [2.25, 1.915, 17.056], [2.174, 3.71, 13.718], [6.663, 3.94, 14.403], [0.24, 3.172, 13.788], [10.093, 7.306, 15.197], [1.883, 0.384, 18.016], [7.217, 0.414, 11.229], [0.427, 8.889, 17.356], [10.179, 2.858, 12.04]]}, "structure_after_r2SCAN": {"cell_angstrom": [10.5, 10.5, 29.0], "elements": "O Si Si Si O O O Si O O O Si Si O Si O Si Si Si O Si O O Si O O O Si Si O O O O O Si O O Si O O Si O O O O Si O O Si O O O O Si O Si O O O Si Si O O Si O O O O O O O O Hf O O Hf O O O O Hf O O Hf Hf O Hf O O O Hf O Hf O O O O O Hf O Hf O O O Hf O O Hf O O Hf Hf O O Hf O O O O Hf Hf O O O O Hf O Hf O O Hf O O O Hf O O O Hf O Hf O O Hf Sr O Sr Sr O O O O Ti Ti O Ti O O Ti O O O Sr O", "tags": "11100011111001000110111001011001110001011000001100101011000001110010000121212211121221122211111221212111221211112122221122111122221211222222112111111111111111111111", "positions_angstrom": [[10.292, 10.436, 15.252], [2.885, 5.317, 13.719], [6.431, 7.345, 9.152], [1.159, 3.825, 5.984], [6.919, 7.622, 6.0], [6.469, 1.469, 6.222], [10.268, 4.244, 9.945], [9.219, 3.611, 10.992], [5.104, 10.262, 16.128], [5.31, 2.146, 12.207], [2.457, 10.392, 15.207], [8.874, 3.632, 6.31], [10.361, 4.846, 8.485], [3.214, 10.208, 12.801], [3.841, 4.795, 5.788], [1.033, 4.197, 7.571], [7.846, 0.888, 6.899], [8.167, 1.079, 10.0], [4.24, 9.324, 10.036], [4.77, 3.497, 5.389], [7.969, 6.324, 11.605], [6.582, 7.507, 18.012], [3.084, 8.524, 10.838], [8.081, 8.376, 6.884], [1.217, 0.791, 8.221], [8.269, 4.722, 11.684], [1.856, 8.238, 7.402], [3.909, 6.982, 15.823], [0.495, 10.483, 9.434], [8.982, 2.022, 6.603], [10.392, 9.069, 8.854], [2.093, 6.306, 12.736], [5.471, 8.303, 9.975], [6.844, 6.621, 12.726], [2.26, 1.358, 7.118], [3.602, 4.779, 7.387], [3.718, 9.927, 8.612], [5.79, 0.656, 11.951], [2.317, 4.683, 5.196], [8.101, 2.699, 10.225], [1.096, 0.686, 14.709], [7.567, 8.204, 8.443], [1.594, 2.268, 5.97], [10.159, 4.002, 5.358], [4.715, 6.122, 5.467], [6.066, 3.047, 6.272], [0.958, 8.767, 12.586], [4.76, 0.148, 10.779], [0.318, 7.854, 7.878], [0.245, 6.421, 8.651], [1.579, 10.504, 10.661], [8.157, 9.908, 6.343], [10.341, 5.0, 13.656], [4.162, 3.597, 8.33], [5.802, 10.353, 13.387], [2.16, 9.454, 11.829], [7.372, 3.883, 5.748], [3.384, 2.216, 7.931], [7.768, 0.681, 8.484], [3.17, 9.232, 7.235], [5.41, 7.195, 6.476], [4.008, 3.806, 9.894], [7.135, 6.322, 10.181], [9.242, 6.644, 15.968], [5.585, 6.609, 7.992], [2.811, 0.039, 6.342], [9.726, 0.707, 10.105], [9.612, 7.793, 6.757], [8.996, 4.578, 7.632], [4.389, 8.449, 6.544], [5.712, 3.369, 7.844], [3.818, 7.791, 17.229], [4.293, 0.402, 23.112], [1.393, 6.98, 17.89], [5.765, 0.403, 21.727], [2.99, 10.732, 19.464], [3.0, 9.16, 23.484], [8.285, 7.401, 21.532], [5.23, 5.989, 16.039], [6.921, 9.21, 19.878], [5.569, 1.864, 17.246], [8.288, 3.902, 21.534], [10.007, 3.393, 18.629], [4.293, 3.903, 23.114], [6.877, 5.655, 22.018], [9.883, 5.186, 16.424], [5.85, 5.58, 18.086], [5.76, 7.404, 21.725], [0.194, 2.152, 23.535], [0.193, 9.154, 23.537], [3.293, 3.97, 19.463], [9.07, 7.542, 17.286], [2.817, 7.387, 19.245], [5.01, 3.555, 18.385], [9.302, 2.683, 14.65], [3.039, 0.404, 21.526], [5.441, 9.151, 23.54], [4.799, 0.692, 18.704], [9.545, 3.902, 23.115], [4.498, 5.344, 13.413], [1.626, 5.657, 22.013], [7.411, 2.182, 19.79], [2.744, 5.993, 15.261], [9.503, 5.852, 19.386], [1.63, 2.155, 22.011], [0.509, 7.406, 21.722], [7.124, 10.662, 17.659], [6.88, 2.153, 22.02], [7.462, 4.422, 17.589], [9.41, 9.309, 19.145], [5.5, 9.26, 17.946], [8.332, 7.537, 19.21], [5.765, 3.904, 21.728], [4.232, 5.856, 19.231], [1.629, 9.155, 22.01], [0.514, 0.404, 21.721], [0.191, 5.654, 23.537], [5.438, 5.654, 23.54], [1.822, 5.472, 19.896], [8.354, 3.992, 19.401], [9.543, 7.403, 23.114], [8.291, 0.397, 21.534], [6.991, 5.659, 19.842], [7.073, 2.332, 16.059], [1.108, 1.342, 13.258], [8.088, 10.739, 19.393], [3.037, 3.905, 21.53], [9.548, 0.401, 23.114], [8.251, 5.655, 23.488], [8.254, 2.155, 23.489], [0.268, 6.963, 13.112], [2.997, 5.659, 23.484], [2.154, 3.893, 17.773], [2.397, 2.18, 19.922], [6.878, 9.153, 22.018], [3.033, 7.412, 21.528], [0.512, 3.905, 21.722], [3.001, 2.156, 23.483], [4.29, 7.405, 23.113], [5.441, 2.153, 23.54], [0.507, 5.171, 18.198], [4.176, 8.938, 19.397], [8.251, 9.152, 23.49], [8.171, 3.94, 15.612], [2.843, 2.137, 11.629], [1.748, 9.123, 19.85], [8.002, 0.488, 14.806], [5.752, 4.242, 11.386], [9.308, 7.145, 11.734], [1.129, 2.206, 15.531], [4.278, 8.074, 14.657], [3.934, 2.257, 16.227], [4.166, 9.901, 14.484], [6.158, 5.795, 14.238], [7.831, 6.139, 15.326], [2.281, 2.217, 16.884], [2.282, 3.821, 13.55], [6.787, 4.188, 14.132], [0.333, 3.258, 13.701], [10.163, 7.486, 14.954], [1.958, 0.659, 17.792], [7.281, 0.461, 11.218], [0.529, 9.136, 17.156], [10.149, 2.858, 12.021]]}, "run_times": ["melt and quench of 2 cells with the learned potential PET-MAD, 64 runs (164 atoms): 2,207 to 5,026 s each on 4 vCPUs (AMD EPYC, Intel Xeon).", "r²SCAN relaxation, 128 runs (164 atoms): 118 to 1,129 s each on 16 vCPUs (AMD EPYC, Intel Xeon).", "HSE06 single point, 4 runs (164 atoms): 443 to 894 s each on 16 vCPUs (AMD EPYC, Intel Xeon)."]}